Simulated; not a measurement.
{"formula": "Rb2PtCl6", "space_group": "Fm-3m", "property": "point defect", "of": {"defect": "Rb on Pt's site"}, "method": {"name": "HSE06 supercell at one k-point, with the atoms held where r²SCAN+rVV10 left them after a search in PBEsol, and corrected for its size", "program": "VASP 6.6.1, with our DFT code for the band gap and the permittivities, and pydefect 0.10.1 for the correction"}, "notes": ["Charges from +3 to −3 were calculated, in a supercell of 54 atoms whose images lie 12.0 Å apart. There, at one mean-value k-point, away from Γ, VASP relaxed 31 defect structures with PBEsol, and then, with r²SCAN+rVV10, the best at each charge that the defect held. A relaxation stops, often at its first step in the second functional, once it is predicted to gain under 4 meV more in the first or 8 meV in the second, and that gain is counted. One that runs out of steps may have up to 50 meV left. The size correction (after Kumagai and Oba) uses a static permittivity of 5.4.", "The remaining notes are on the crystal's structure and ground state.", "In our tests on compounds of Rh, Ir, Pd, Pt or Au with oxygen or a halogen, the gap in r²SCAN+rVV10 was typically 30 to 50% narrower than HSE06's, which may itself be too wide.", "With spin–orbit coupling a gap in r²SCAN+rVV10 is usually too narrow, so it needn't be nearer the real one than the gap without."], "caution": "Some of these results are doubtful; see the notes after them.", "structure": {"cell": {"a": 9.824}, "sites": [["Rb", "8c", 0.25, 0.25, 0.25], ["Pt", "4a", 0, 0, 0], ["Cl", "24e", 0.2374, 0, 0]], "relaxed_in": "r²SCAN+rVV10", "starting_structure": "a measured one from the Crystallography Open Database"}, "values": {"stable_charges": null, "transition_levels": null}, "ground_state": {"method": "r²SCAN+rVV10", "program": "our DFT code", "energy_above_hull_meV_per_atom": 0, "magnetic_order": "none"}, "notes_on_the_results": {"notes": ["VASP then ran HSE06 on seven of the defect's structures and on the perfect cell, with the atoms held. Those are the states that were stable in r²SCAN or might become so, and the hybrid hasn't tested any other charge. The valence-band top is the perfect cell's highest level, moved by r²SCAN's step from its k-point to the true top, and the gap of 3.2 eV is HSE06's by our DFT code. These values leave out spin–orbit coupling, which narrows the ground state's gap by 0.14 eV.", "Its levels in HSE06 aren't settled, since not every run finished soundly.", "Counting from the valence-band top, the study from r²SCAN+rVV10's energies, in the same gap, has (+2/+1) at 0.41 eV; (+1/−2) at 2.23 eV; (−2/−3) at 2.63 eV. Not all of that study's levels are settled.", "These further numbers aren't settled. By HSE06's own states, at +2, +1, 0, −1, −2 and −3, (+2/+1) lies 0.38 eV above the valence-band top, (+1/−1) lies 0.69 eV below the conduction-band bottom, (−1/−3) lies 0.67 eV below the conduction-band bottom and the metastable (+1/0) lies 0.36 eV below the conduction-band bottom."], "on_the_method": {"known_error": "This sort of defect wasn't checked systematically, but donors' levels deeper than 0.1 eV were 0.3 eV from measured ones on average, and anion vacancies' 0.5 eV."}}, "run_times": {"this_property": ["Our DFT code, r²SCAN single point, 2 runs (9 atoms): 5 s (4×4×4 k-mesh) and 9 s (6×6×6 k-mesh) on 4 vCPUs (AMD EPYC).", "Our DFT code, r²SCAN single point with band energies, 2 runs (9 atoms, 4×4×4 k-mesh): 6 s (bands at 3 k-points) and 9 s (bands at 20 k-points) on 4 vCPUs (AMD EPYC).", "Our DFT code, HSE06 single point (9 atoms, 4×4×4 k-mesh): 18 s on 16 vCPUs (AMD EPYC).", "Our DFT code, r²SCAN single point with band energies (9 atoms, 5×5×5 k-mesh, bands at 4 k-points): 9 s on 4 vCPUs (AMD EPYC).", "Our DFT code, r²SCAN DFPT Γ-point phonons, permittivity and Born charges with their ground state (9 atoms, 4×4×4 k-mesh, further k-points of its own for the field's response): 18 s on 16 vCPUs (AMD EPYC).", "pydefect, finite-size charge corrections, 47 runs: 2 to 3 s each on 4 vCPUs, summing to 1.8 min.", "Its runs, timed or not, include those on the perfect crystal, and the semilocal search for the defect's structures."]}}